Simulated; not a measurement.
{"material": "amorphous Si₇₀B₃₀ oxide", "family": "silicate glasses and oxynitrides", "design": {"base": "Si", "second": "B", "second_percent": 30, "third": null, "third_percent": 0, "fourth": null, "fourth_percent": 0, "nitrogen": 0}, "nominal_atomic_percent": {"B": 10.53, "O": 64.91, "Si": 24.56}, "method": "One cell of this glass, which learned potentials quenched from the melt and DFT then relaxed. One cell's values scatter about the glass's. Springs kept the hot anions from pairing. So fast a quench leaves more disorder than a real glass has, and the composition may really crystallise or unmix. VASP then calculated the cells in r²SCAN+rVV10 at one k-point, without spin. A cell counts as relaxed if no force is over 0.15 eV/Å. A learned potential proposes how the ions follow a strain or a field, and directions in which it slides are pinned. That can leave one cell's modulus a fifth too high. The moduli are Voigt's averages, an upper bound. Neighbours are counted within 1.32 times the cation's usual distance to its three nearest anions, and their means are over the cations. The mean bond length averages each kind of bond's median. The formation energy is from the elements' crystals and molecules, whose runs had their own cutoff and k-meshes, with no correction. The electrons' responses are plain r²SCAN's. The spectrum is of independent electrons on a finer mesh, with the empty bands raised by HSE06's shift. Tauc's line is fitted where α is 30,000 to 200,000 per cm, and no gap is given where it ends well below the cells' lowest transitions. The index is at 633 nm, from ε∞ in a finite field, with that spectrum's dispersion.", "check_against_measurements": {"summary": "Against measurements on dense films and bulk glasses of oxides and oxynitrides, this method's mean error, and its root-mean-square error in a change, were: density 1% low and 5% (45 cases); Young's modulus 18% low and 21% (29 cases); index 1% high and 3% (34 cases); dielectric constant κ 3% low and 37% (76 cases); Tauc gap 13% low and 23% (31 cases, and 1 with no value). Over amorphous materials of all sorts, they were 1% high and 2% for 50 bond lengths, and 1% high and 13% for 53 coordination numbers. No formation energy or thermal conductivity was compared.", "properties": {"density": {"bar": "met", "least_change_taken_as_resolved": "12%"}, "Young's modulus": {"bar": "missed, with an error in a change of 21% (23% among films), against a bar of 11% and 64% for predicting no change", "least_change_taken_as_resolved": "26%"}, "refractive index": {"bar": "missed, with an error in a change of 4.1% among films, against a bar of 3.5% and 19% for predicting no change", "least_change_taken_as_resolved": "7%"}, "dielectric constant κ": {"bar": "missed, with an error in a change of 37% (45% among films), against a bar of 15% and 90% for predicting no change", "least_change_taken_as_resolved": "45%"}, "Tauc gap": {"bar": "missed, with an error in a change of 23%, against a bar of 9% and 39% for predicting no change", "least_change_taken_as_resolved": "26%"}, "mean bond length": {"bar": "missed, with an error in a change of 2.7% among films, against a bar of 2% and 22% for predicting no change", "least_change_taken_as_resolved": "4%"}, "mean coordination number": {"bar": "missed, with an error in a change of 13% (15% among films), against a bar of 10% and 69% for predicting no change", "least_change_taken_as_resolved": "17%"}}}, "atoms_in_the_cell": {"B": 10, "O": 63, "Si": 24}, "density_g_per_cm3": 2.083, "youngs_modulus_gpa": 41.664, "mean_coordination": 3.706, "mean_bond_length_angstrom": 1.561, "formation_energy_ev_per_atom": -2.819, "static_dielectric_constant": 3.446, "refractive_index": 1.447, "tauc_gap_ev": 8.263, "bulk_modulus_gpa": 26.184, "shear_modulus_gpa": 16.871, "electronic_dielectric_constant": 2.073, "hse06_gap_between_levels_at_gamma_ev": 7.227, "failures": [], "structure_from_the_learned_potential": {"cubic_cell_side_angstrom": 11.276, "positions_angstrom": {"B": [[4.488, 4.202, 2.029], [5.742, 7.612, 2.962], [0.934, 5.803, 2.036], [6.721, 6.589, 6.58], [5.113, 0.951, 10.734], [1.671, 1.47, 8.208], [2.554, 5.325, 6.299], [11.104, 10.243, 1.242], [4.22, 7.89, 2.019], [0.573, 6.552, 6.048]], "O": [[5.06, 7.907, 7.878], [8.276, 2.944, 5.748], [7.245, 7.827, 9.239], [11.203, 8.903, 4.312], [7.97, 2.95, 3.218], [1.924, 10.114, 5.597], [5.178, 0.299, 9.536], [7.457, 3.061, 0.673], [3.285, 6.204, 7.034], [10.819, 9.987, 6.709], [6.486, 10.141, 7.877], [8.559, 0.828, 1.558], [3.864, 8.408, 5.593], [4.381, 10.944, 4.979], [1.409, 8.053, 10.583], [8.9, 3.018, 8.645], [5.694, 3.853, 2.547], [0.805, 2.535, 8.158], [5.62, 6.433, 5.769], [10.674, 2.097, 10.307], [4.726, 6.702, 2.596], [10.966, 4.548, 9.323], [6.893, 5.705, 7.622], [1.19, 5.385, 6.381], [1.608, 5.89, 0.857], [0.92, 10.568, 0.422], [0.772, 6.961, 2.766], [6.088, 0.806, 0.409], [0.418, 4.617, 2.447], [6.94, 7.39, 3.491], [3.387, 4.0, 2.812], [6.045, 5.659, 10.183], [10.419, 3.837, 4.642], [11.114, 9.691, 9.315], [10.689, 10.89, 2.345], [6.511, 1.246, 4.64], [7.867, 5.308, 2.129], [4.377, 4.613, 0.737], [3.87, 10.347, 7.457], [9.088, 0.862, 4.14], [1.513, 2.851, 4.12], [9.444, 7.185, 3.086], [9.592, 4.881, 7.008], [8.198, 1.103, 10.269], [8.271, 5.455, 4.781], [10.712, 2.215, 2.567], [10.512, 9.111, 0.666], [1.818, 3.2, 10.483], [5.351, 1.125, 6.95], [0.998, 7.787, 6.467], [8.626, 5.543, 9.481], [5.187, 8.798, 2.458], [1.227, 0.209, 8.019], [4.126, 3.994, 9.507], [4.055, 2.217, 4.765], [10.856, 6.477, 5.114], [9.829, 0.52, 8.321], [2.959, 1.721, 8.611], [3.182, 8.062, 1.202], [4.077, 1.81, 10.993], [7.327, 7.85, 6.641], [3.505, 6.446, 10.404], [3.168, 4.493, 5.432]], "Si": [[7.236, 3.816, 2.091], [3.258, 2.685, 9.901], [4.535, 5.198, 10.524], [9.505, 4.521, 8.586], [7.937, 1.963, 4.499], [10.866, 7.41, 3.781], [0.592, 9.215, 5.758], [0.127, 3.381, 3.451], [2.414, 7.094, 0.129], [11.042, 10.761, 8.102], [8.131, 6.301, 3.39], [5.067, 1.099, 5.332], [4.418, 7.224, 6.547], [9.394, 1.666, 9.372], [7.578, 1.44, 0.44], [9.763, 0.901, 2.651], [5.189, 11.155, 7.987], [0.445, 3.157, 9.635], [7.185, 6.189, 9.17], [3.043, 3.37, 4.272], [9.171, 4.306, 5.548], [3.5, 9.96, 5.912], [0.4, 9.289, 10.761], [6.576, 8.543, 7.933]]}}, "structure_relaxed_by_dft": {"cubic_cell_side_angstrom": 11.258, "positions_angstrom": {"B": [[4.48, 4.209, 2.034], [5.7, 7.604, 2.991], [0.928, 5.79, 2.008], [6.722, 6.553, 6.562], [5.108, 0.935, 10.724], [1.67, 1.448, 8.204], [2.538, 5.315, 6.304], [11.084, 10.224, 1.23], [4.18, 7.887, 2.035], [0.561, 6.546, 6.038]], "O": [[5.063, 7.892, 7.867], [8.271, 2.95, 5.752], [7.252, 7.819, 9.219], [11.193, 8.897, 4.286], [7.965, 2.949, 3.221], [1.93, 10.102, 5.58], [5.18, 0.28, 9.528], [7.444, 3.055, 0.678], [3.267, 6.199, 7.042], [10.792, 9.99, 6.675], [6.489, 10.125, 7.845], [8.545, 0.82, 1.561], [3.862, 8.382, 5.583], [4.4, 10.915, 4.978], [1.41, 8.041, 10.536], [8.892, 3.033, 8.63], [5.689, 3.865, 2.554], [0.804, 2.517, 8.147], [5.604, 6.39, 5.771], [10.653, 2.103, 10.294], [4.697, 6.686, 2.59], [10.975, 4.551, 9.303], [6.903, 5.686, 7.617], [1.17, 5.375, 6.386], [1.61, 5.879, 0.831], [0.89, 10.565, 0.371], [0.755, 6.951, 2.733], [6.078, 0.789, 0.427], [0.417, 4.605, 2.425], [6.906, 7.381, 3.498], [3.381, 4.008, 2.821], [6.056, 5.644, 10.174], [10.396, 3.845, 4.617], [11.042, 9.651, 9.285], [10.676, 10.867, 2.338], [6.507, 1.25, 4.631], [7.863, 5.305, 2.133], [4.372, 4.604, 0.735], [3.867, 10.324, 7.451], [9.085, 0.862, 4.145], [1.506, 2.848, 4.115], [9.411, 7.197, 3.08], [9.597, 4.898, 6.994], [8.176, 1.113, 10.252], [8.248, 5.468, 4.791], [10.691, 2.21, 2.553], [10.506, 9.064, 0.674], [1.828, 3.189, 10.466], [5.347, 1.13, 6.946], [0.982, 7.784, 6.452], [8.643, 5.551, 9.478], [5.115, 8.8, 2.536], [1.22, 0.184, 8.041], [4.14, 3.979, 9.483], [4.04, 2.206, 4.766], [10.839, 6.469, 5.084], [9.807, 0.529, 8.306], [2.964, 1.71, 8.592], [3.17, 8.056, 1.183], [4.073, 1.799, 10.977], [7.317, 7.823, 6.615], [3.517, 6.435, 10.372], [3.154, 4.487, 5.434]], "Si": [[7.228, 3.815, 2.095], [3.265, 2.676, 9.88], [4.543, 5.182, 10.505], [9.512, 4.532, 8.571], [7.934, 1.965, 4.504], [10.843, 7.408, 3.756], [0.59, 9.214, 5.735], [0.127, 3.376, 3.434], [2.416, 7.084, 0.103], [11.007, 10.737, 8.085], [8.107, 6.306, 3.391], [5.066, 1.1, 5.327], [4.411, 7.201, 6.546], [9.373, 1.675, 9.357], [7.563, 1.433, 0.448], [9.75, 0.893, 2.651], [5.189, 11.136, 7.976], [0.454, 3.152, 9.621], [7.195, 6.179, 9.164], [3.036, 3.366, 4.274], [9.162, 4.314, 5.541], [3.505, 9.936, 5.902], [0.379, 9.258, 10.722], [6.58, 8.528, 7.911]]}}, "run_times": ["melt and quench on the learned potential PET-MAD-S 1.6, 6 runs (97 to 102 atoms): 3,281 to 6,959 s each on 4 vCPUs (AMD EPYC, Intel Xeon).", "r²SCAN+rVV10 relaxation in VASP, 6 runs (97 to 102 atoms): 223 to 383 s each on 16 vCPUs (AMD EPYC, Intel Xeon).", "r²SCAN response to a field in VASP, 4 runs (97 atoms): 559 to 1,445 s each on 16 vCPUs (AMD EPYC, Intel Xeon).", "r²SCAN response to a field in VASP (again, by damped steps, as the Born charges had missed their sum rule), 3 runs (97 atoms): 922 to 2,147 s each on 16 vCPUs (AMD EPYC, Intel Xeon).", "r²SCAN+rVV10 force constants in VASP, 4 runs (97 atoms): 377 to 659 s each on 16 vCPUs (AMD EPYC, Intel Xeon).", "r²SCAN+rVV10 elastic constants in VASP, 5 runs (97 to 102 atoms): 643 to 1,314 s each on 16 vCPUs (AMD EPYC, Intel Xeon).", "HSE06 levels in VASP, 4 runs (97 atoms): 81 to 156 s each on 16 vCPUs (AMD EPYC, Intel Xeon).", "r²SCAN optical spectrum in VASP, 4 runs (97 atoms): 311 to 450 s each on 16 vCPUs (Intel Xeon).", "r²SCAN+rVV10 elastic constants in VASP, with no result: 606 s on 16 vCPUs (Intel Xeon)."]}